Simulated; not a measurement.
{"formula": "Fe12Ge3As2", "space_group": "R32", "property": "electric field gradients and quadrupole couplings", "method": {"name": "r²SCAN", "program": "dft", "known_error": "In our tests on 74 crystals, none a known magnet or with a U, 83 quadrupole couplings lay typically 10% from the measured ones, but small ones can be far off, and in four salts with nearly degenerate d orbitals Fe's Mössbauer splittings were mostly 1.6 to 3 times too large."}, "notes": ["The gradients are for atoms at rest. Vzz is the tensor's principal value of largest size. A coupling is the size of eQVzz/h, for the isotope's tabulated quadrupole moment Q (Stone, IAEA, INDC(NDS)-0833, 2021). A site's number counts its element's sites in the structure's order.", "The gradients are those of the magnetic state, whose order, uneven filling of the orbitals or slight distortion can give a site a gradient or an asymmetry that the structure's symmetry forbids. Where it makes a site's atoms differ, the largest is given. An NQR line leaves out the hyperfine field of that order, which would split it.", "The remaining notes are on the crystal's structure and ground state.", "r²SCAN puts the magnetic metals Cr, Fe and Co too low in energy beside many of their compounds, so one that has been made can seem unstable, most of all where that element is among its competing phases.", "r²SCAN can give a metal moments that are too large, or that the real one lacks, and can choose the wrong order."], "caution": "Some of these results are doubtful; see the notes after them.", "structure": {"cell": {"a": 7.003, "c": 15.608}, "sites": [["Fe", "3a", 0, 0, 0], ["Fe", "6c", 0, 0, 0.3816], ["Fe", "9e", 0.7614, 0, 0.5], ["Fe", "18f", 0.0204, 0.3227, 0.7471], ["Ge", "9d", 0.654, 0, 0], ["As", "6c", 0, 0, 0.1566]], "relaxed_in": "r²SCAN", "starting_structure": "a calculated one from the Alexandria database"}, "values": {"sites": {"Fe1": {"Vzz_1e21_V_per_m2": 1.53, "asymmetry": 0.0}, "Fe2": {"Vzz_1e21_V_per_m2": 2.75, "asymmetry": 0.0}, "Fe3": {"Vzz_1e21_V_per_m2": 3.77, "asymmetry": 0.9}, "Fe4": {"Vzz_1e21_V_per_m2": -4.85, "asymmetry": 0.83}, "Ge": {"Vzz_1e21_V_per_m2": 5.64, "asymmetry": 0.4, "isotope": "73Ge", "quadrupole_coupling_size_MHz": 26.7, "highest_NQR_line_MHz": 4.4}, "As": {"Vzz_1e21_V_per_m2": -3.07, "asymmetry": 0.0, "Vzz_axis": "along c (towards a neighbouring Fe)", "isotope": "75As", "quadrupole_coupling_size_MHz": 23.1, "highest_NQR_line_MHz": 11.5}}}, "ground_state": {"method": "r²SCAN", "program": "dft", "energy_above_hull_meV_per_atom": 86, "magnetic_order": "ferromagnetic"}, "notes_on_the_results": {"notes": ["By Löwdin's projections, As's p orbital along the axis of Vzz holds 1.31 electrons, and the two across it 1.35 each on average. These counts move charge from anions to cations, so they compare only between sites with like neighbours, and to about 0.03 electron. In our tests an imbalance of under 0.2 electron followed the gradient poorly.", "At Fe1, Fe2, Fe3, Fe4 and Ge, a coarser mesh of k-points may change the gradient by up to a quarter, or by 0.04 × 10²¹ V/m² where it is small.", "Where the asymmetry is near 1, Vzz's sign and axis say little."]}, "run_times": {"this_property": ["r²SCAN single point with electric field gradients, 2 runs (17 atoms, spin-polarised): 78 s (500 k-points) and 5.9 min (1,024 k-points) on 16 vCPUs.", "r²SCAN single point (17 atoms, 500 k-points, spin-polarised): 3.6 min on 16 vCPUs (Intel Xeon).", "Together these used 2.9 vCPU-hours."]}}